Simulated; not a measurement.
{"formula": "InSnSb", "space_group": "P6_3mc", "property": "band gap", "method": {"name": "HSE06, without phonons or spin–orbit coupling, but for the values that name the coupling", "program": "dft", "known_error": "In our tests HSE06 closed several narrow gaps, of up to 0.3 eV, and an optical one of 0.75 eV. A zero can also be false where the real crystal has a lower symmetry."}, "values": {"band_gap_eV": 0.0, "band_gap_with_spin_orbit_eV": 0.0}, "structure": {"cell": {"a": 4.259, "c": 11.133}, "sites": [["In", "2b", "1/3", "2/3", 0], ["Sn", "2b", "1/3", "2/3", 0.3216], ["Sb", "2a", 0, 0, 0.1685]], "relaxed_in": "r²SCAN+rVV10", "starting_structure": "a calculated one from the Alexandria database"}, "ground_state": {"method": "r²SCAN+rVV10", "program": "dft", "energy_above_hull_meV_per_atom": 125, "band_gap_eV": 0.0, "band_gap_with_spin_orbit_eV": 0.0, "magnetic_order": "none"}, "notes_on_the_results": {"notes": ["When HSE06 is made self-consistent with spin–orbit coupling, there is still no gap."]}, "run_times": {"this_property": ["HSE06 single point with band energies (6 atoms, 147 k-points, bands at 8 k-points): 50 s on 16 vCPUs (AMD EPYC).", "r²SCAN+SOC single point with band energies (6 atoms, 192 k-points, with a search for the band edges over many further k-points): 9 s on 16 vCPUs (AMD EPYC).", "HSE06+SOC single point with band energies (6 atoms, 147 k-points, bands at 4 k-points): 4.1 min on 16 vCPUs (AMD EPYC).", "r²SCAN single point, 2 runs (6 atoms): 6 s (54 k-points) and 14 s (720 k-points) on 4 vCPUs (AMD EPYC).", "r²SCAN single point with band energies (6 atoms, 324 k-points, bands at 128 k-points): 25 s on 4 vCPUs (AMD EPYC).", "Together these used 85 vCPU-minutes."]}}